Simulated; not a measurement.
{"formula": "RhSbS", "space_group": "Pca2_1", "property": "relaxed structure and formation energy", "method": {"name": "r²SCAN", "program": "dft", "known_error": "On compounds other than oxides and halides in our tests, it missed measured formation enthalpies by 0.06 eV per atom and volumes by 1.6% on average. Its competing phases and elements may have used any of our builds. Put on one zero, their energies agreed within 0.13 meV per atom in nine of ten, but about one magnetic run in fifty ended in another state."}, "notes": ["A learned potential took the relaxation's first steps, and DFT finished it. No distortion of lower symmetry was looked for, except any that an order of spins or orbitals brings, so the crystal may be unstable against one.", "The values with spin–orbit coupling rest on a further run, with no atom moved. All the others leave it out.", "The hull is built from a list of measured and predicted phases of these elements, in the same method. Most of those were relaxed by a learned potential and then loosely by DFT, which in a few left the potential's cell as it was.", "In our tests the cohesive energies of 22 transition metals missed by 0.4 eV per atom on average, and a compound carries its elements' errors in proportion.", "The formation energy is relative to fcc Rh, rhombohedral Sb and orthorhombic S₈."], "caution": "Some of these results are doubtful; see the notes after them.", "values": {"formation_energy_eV_per_atom": -0.671, "energy_above_hull_meV_per_atom": 0, "cohesive_energy_eV_per_atom": 4.32, "band_gap_eV": 1.07, "gap_is_direct": false, "least_direct_gap_eV": 1.4, "density_g_per_cm3": 7.62, "volume_Å3_per_atom": 18.65, "magnetic_order": "none", "formation_energy_with_spin_orbit_eV_per_atom": -0.667, "band_gap_with_spin_orbit_eV": 1.04, "least_direct_gap_with_spin_orbit_eV": 1.33, "dimensions_of_bonding": 3, "is_polar": true, "nearest_neighbours_Å": {"Rh–S": 2.45, "Sb–S": 2.49}, "neighbours": {"Rh": "3 S (1 at 2.45, 1 at 2.47 and 1 at 2.49 Å) and 3 Sb (1 at 2.58, 1 at 2.60 and 1 at 2.61 Å)", "Sb": "1 S at 2.49 Å and 3 Rh (1 at 2.58, 1 at 2.60 and 1 at 2.61 Å) [2 more S at 3.39 to 3.47 Å]", "S": "3 Rh (1 at 2.45, 1 at 2.47 and 1 at 2.49 Å) and 1 Sb at 2.49 Å"}, "shortest_distances_of_other_pairs_Å": {"Sb–Sb": 3.44}, "lowest_mixture_of_other_formulas": [{"formula": "RhSb2", "space_group": "P2_1/c", "share_of_atoms": 0.444, "formation_energy_eV_per_atom": -0.505, "structure_is_from": "the Materials Project"}, {"formula": "Rh2S3", "space_group": "Pbcn", "share_of_atoms": 0.37, "formation_energy_eV_per_atom": -0.626, "structure_is_from": "the Materials Project"}, {"formula": "RhSbS3", "space_group": "Pnma", "share_of_atoms": 0.185, "formation_energy_eV_per_atom": -0.483, "structure_is_from": "Alexandria"}], "energy_above_that_mixture_meV_per_atom": -125}, "measured": ["Measured on RhSbS (pyrite-type derivative): density 7.79 g/cm³ (298 K, ordered, X-ray density).", "Measured on RhSbS (pyrite type, P213): density 7.79 g/cm³ (298 K, ordered, X-ray density)."], "structure": {"cell": {"a": 6.078, "b": 6.065, "c": 6.073}, "sites": [["Rh", "4a", 0.0073, 0.2353, 0], ["Sb", "4a", 0.1169, 0.6349, 0.1149], ["S", "4a", 0.1198, 0.1276, 0.3791]], "relaxed_in": "r²SCAN", "before_relaxation": {"source": "a calculated one from the Alexandria database", "space_group": "Pca2_1", "cell": {"a": 6.106, "b": 6.089, "c": 6.103}, "sites": [["Rh", "4a", 0.0093, 0.2336, 0], ["Sb", "4a", 0.118, 0.6346, 0.1153], ["S", "4a", 0.1199, 0.1276, 0.3774]]}}, "notes_on_the_results": {"notes": ["Through its 3 S, Rh shares corners with 6 Rh (Rh–S–Rh 115 to 117°). That count leaves out Sb.", "Another structure of this formula, one from the Materials Project in space group P2_13, lies 5 meV per atom below the crystal, which counts as a tie, and has nearly the same volume.", "The relaxed crystal is itself among the listed phases, one built by analogy with a form of IrSbS.", "No moments survive from a start with parallel spins.", "The band gap is indirect, from a point near k = (0.36, 0.35, 0) to Γ. The least direct gap lies at a point near k = (0, 0.2, 0). Here k is in the reciprocal axes of the conventional cell.", "Without spin–orbit coupling, a narrow gap in r²SCAN of a compound of Sb, Te, Hg or Tl can be too wide as well as too narrow."]}, "run_times": {"relaxation_and_ground_state": ["The learned potential PET-MAD, first guess at the structure, which DFT may not use (12 atoms): 17 s on 4 vCPUs (AMD EPYC).", "r²SCAN single point, 3 runs (12 atoms): from 10 s (36 k-points) to 23 s (54 k-points, spin-polarised) on 4 vCPUs (AMD EPYC), summing to 55 s.", "r²SCAN relaxation (12 atoms, 54 k-points, 5 steps): 21 s on 4 vCPUs (AMD EPYC).", "r²SCAN single point with band energies (12 atoms, 54 k-points, bands at 85 k-points): 21 s on 16 vCPUs (Intel Xeon).", "r²SCAN single point with band energies, 2 runs (12 atoms, 54 k-points): 27 s (bands at 35 k-points) and 31 s (bands at 56 k-points) on 4 vCPUs (AMD EPYC).", "r²SCAN+SOC single point with band energies (12 atoms, 36 k-points, bands at 15 k-points): 30 s on 16 vCPUs (AMD EPYC).", "Together these used 24 vCPU-minutes."]}}